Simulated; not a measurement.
{"formula": "Zn2SnSiN4", "space_group": "I-4", "property": "lattice thermal conductivity", "of": {"temperature_K": 600}, "method": {"name": "the phonons' Boltzmann equation with three-phonon, four-phonon and isotope scattering, and wave-like tunnelling between branches, on forces from r²SCAN", "program": "The DFT code, phono3py 4.13 and FourPhonon 1.3, with our own scripts for the force constants", "known_error": "In our test of r²SCAN near 300 K on 44 crystals that are bonded in three dimensions, it lay typically 13% above single crystals' measured values and 50% above polycrystals', and one in ten was off by a factor of 2."}, "notes": ["Sn and Si are ordered here on sites with like surroundings, over which a real sample may mix them at random. The conductivity is the ordered model's. Scattering by disorder is left out, so the disordered alloy's may be several times lower, above all where it mixes unlike masses.", "The conductivity is a mean over directions, for the perfect lattice as it is at 0 K, whether or not that survives to this temperature.", "The force constants were fitted to the forces in 178 randomly displaced supercells, with Born charges found by perturbation theory with r²SCAN.", "The strongest bonds set the cubic forces' share, which says little of a loosely held atom.", "The carriers' medians are weighted by the heat that each mode carries, and that of the free path needn't be the product of the other two. These medians follow whichever modes still carry the heat, so more scattering can raise them.", "Branches are counted from the lowest at each wavevector.", "The phonons' mesh has 1,210 wavevectors, and a listed mode's share of the heat is that of all its equivalent wavevectors together. The modes nearest Γ also stand for the longer waves that the mesh misses, so their shares, and those of the lowest frequencies, depend on the mesh.", "Tunnelling between branches is in the conductivity, and is left out of the shares of the heat and of the medians.", "The grains' walls are taken to scatter every phonon. The values by axis within one grain include tunnelling.", "An element's sites are numbered in the order in which the structure lists them.", "Wavevectors q are in the reciprocal axes of the conventional cell.", "The values leave out spin–orbit coupling.", "The remaining notes are on the crystal's structure and ground state.", "The gap in r²SCAN is typically 20 to 30% too narrow, by our tests."], "structure": {"cell": {"a": 4.589, "c": 8.936}, "sites": [["Zn", "2a", 0, 0, 0], ["Zn", "2c", 0, 0.5, 0.25], ["Sn", "2b", 0, 0, 0.5], ["Si", "2d", 0, 0.5, 0.75], ["N", "8g", 0.2197, 0.2762, 0.8626]], "relaxed_in": "r²SCAN", "starting_structure": "a calculated one from the Open Quantum Materials Database"}, "values": {"conductivity_W_per_m_K": 18, "conductivity_by_axis_W_per_m_K": {"a": 18, "b": 18, "c": 18}, "isotopically_pure_conductivity_W_per_m_K": 19, "conductivity_in_100_nm_grains_W_per_m_K": 8.2, "conductivity_by_axis_within_one_100_nm_grain_W_per_m_K": {"a": 8.3, "b": 8.3, "c": 7.9}, "frequency_below_which_heat_is_carried_in_100_nm_grains_cm-1": {"50%": 93, "90%": 148}, "percent_of_heat_by_the_lowest_three_branches_in_100_nm_grains": 89, "lattice_thermal_diffusivity_mm2_per_s": 5.7, "isochoric_heat_capacity_MJ_per_m3_K": 3.16, "heat_carriers": {"median_free_path_nm": 110, "median_speed_km_per_s": 3.9, "median_lifetime_ps": 26, "percent_of_heat_capacity_that_carries_half_the_heat": 0.55}, "frequency_below_which_heat_is_carried_cm-1": {"50%": 76, "90%": 119}, "percent_of_heat_by_frequency_cm-1": {"0 to 40": 13, "40 to 60": 22, "60 to 80": 19, "80 to 100": 24, "100 to 120": 14, "120 to 140": 4, "140 to 160": 1, "over 160": 4}, "percent_of_heat_by_branch": {"1": 36, "2": 28, "3": 31, "4": 1, "5": 1, "6": 0, "7 to 24": 3}, "modes_that_carry_the_most_heat": [{"branch": 3, "at": "q = (1/11, 0, 0)", "equivalent_wavevectors": 4, "frequency_cm-1": 43, "speed_km_per_s": 6.5, "lifetime_ps": 96, "percent_of_heat": 5.7}, {"branch": 3, "at": "q = (1/11, 0, 1/5)", "equivalent_wavevectors": 8, "frequency_cm-1": 73, "speed_km_per_s": 7.0, "lifetime_ps": 40, "percent_of_heat": 5.2}, {"branch": 2, "at": "q = (1/11, 0, 0)", "equivalent_wavevectors": 4, "frequency_cm-1": 31, "speed_km_per_s": 4.6, "lifetime_ps": 100, "percent_of_heat": 3.1}, {"branch": 3, "at": "q = (1/11, 1/11, 1/5)", "equivalent_wavevectors": 8, "frequency_cm-1": 92, "speed_km_per_s": 7.1, "lifetime_ps": 25, "percent_of_heat": 2.9}, {"branch": 3, "at": "q = (0, 0, 1/5)", "equivalent_wavevectors": 2, "frequency_cm-1": 49, "speed_km_per_s": 6.5, "lifetime_ps": 81, "percent_of_heat": 2.8}, {"branch": 1, "at": "q = (1/11, 0, 1/5)", "equivalent_wavevectors": 8, "frequency_cm-1": 30, "speed_km_per_s": 3.1, "lifetime_ps": 110, "percent_of_heat": 2.8}, {"branch": 3, "at": "q = (1/11, 1/11, 0)", "equivalent_wavevectors": 4, "frequency_cm-1": 66, "speed_km_per_s": 6.8, "lifetime_ps": 41, "percent_of_heat": 2.4}, {"branch": 1, "at": "q = (1/11, 0, 0)", "equivalent_wavevectors": 4, "frequency_cm-1": 28, "speed_km_per_s": 4.2, "lifetime_ps": 91, "percent_of_heat": 2.3}], "heat_capacity_weighted_anharmonic_linewidth_percent_of_frequency": 1.7, "cubic_forces_at_classical_thermal_displacements_percent_of_harmonic": 19, "four_phonon_percent_of_heat_carrying_phonons_scattering": 9, "tunnelling_percent_of_conductivity": 1}, "ground_state": {"method": "r²SCAN", "program": "dft", "energy_above_hull_meV_per_atom": 26, "magnetic_order": "none"}, "notes_on_the_results": {"notes": ["The conductivity would be 10% higher without four-phonon scattering, and unchanged in the relaxation-time approximation.", "Our own correction for the longest sound waves, which phono3py's mesh samples poorly, gives 14% of the conductivity.", "By the fitted force constants, the lowest optical mode at Γ is 162 cm⁻¹, moving the atoms mostly perpendicular to c, with 78% of its kinetic energy on Zn (59% on Zn2 and 18% on Zn1) and 15% on Sn; and the lowest mode of the waves that double the cell, at q = (1/2, 1/2, 0), is 106 cm⁻¹, moving the atoms mostly perpendicular to c, with 59% of its kinetic energy on Sn and 32% on Zn (23% on Zn1). A mode can be low because its atoms are heavy, so these shares needn't show which atom is held most loosely.", "A separate calculation of its harmonic spectrum, by frozen waves, found no imaginary mode at its own wavevectors."]}, "run_times": {"this_property": ["Drawing of randomly displaced supercells: 2 s on 4 vCPUs (AMD EPYC).", "r²SCAN single point, 158 runs: from 10 s (24 atoms, 16 k-points) to 24 s (40 atoms, 12 k-points) on 4 vCPUs (AMD EPYC), summing to 43 min.", "r²SCAN single point, 24 runs: from 9 s (40 atoms, 16 k-points) to 20 s (40 atoms, 45 k-points) on 16 vCPUs (AMD EPYC), summing to 4.5 min.", "r²SCAN DFPT permittivity and Born charges with their ground state (8 atoms, 144 k-points, further k-points of its own for the field's response): 16 s on 16 vCPUs (AMD EPYC).", "phono3py and FourPhonon, phonon Boltzmann transport with three-phonon scattering and randomly sampled four-phonon processes, after a fit of force constants to given forces (8 atoms, 1,210 three-phonon q-points): 4.1 min on 16 vCPUs (AMD EPYC).", "Together these used 5.2 vCPU-hours."]}}